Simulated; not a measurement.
{"formula": "Y8RuZn2", "space_group": "C2/m", "property": "magnetic ordering temperature, exchange couplings and magnons", "method": {"name": "r²SCAN linear response, with a classical Monte Carlo", "program": "The DFT code and UppASD 6.0.2"}, "notes": ["The spins are turned slightly, with all the electrons free to relax, and the energy is mapped on E = −Σ J e·e over pairs of unit vectors, so a positive J favours parallel spins.", "The model leaves out anisotropy, which can hold a collinear order against a small gain.", "The Curie–Weiss temperature is much rougher than an ordering temperature, and can have the wrong sign where couplings compete.", "A coupling's neighbours are the number of such pairs that an atom of its first site has, on average.", "An element's sites are numbered as they come in the structure."], "caution": "Some of these results are doubtful; see the notes after them.", "structure": {"cell": {"a": 17.595, "b": 5.182, "c": 6.756, "beta": 108.31}, "sites": [["Y", "4i", 0.0889, 0, 0.4334], ["Y", "4i", 0.1613, 0, 0.9688], ["Y", "4i", 0.3024, 0, 0.685], ["Y", "4i", 0.4725, 0, 0.2072], ["Ru", "2a", 0, 0, 0], ["Zn", "4i", 0.3168, 0, 0.2796]], "relaxed_in": "r²SCAN", "starting_structure": "a calculated one from the Alexandria database"}, "values": {"curie_temperature_K": null, "mean_field_temperature_K": null, "curie_weiss_temperature_K": 57, "model_keeps_the_order": false, "magnon_bandwidth_meV": null, "mean_spins_with_what_they_induce_μB": {"Y1": 0.43, "Ru": 0.03}, "chief_couplings": [{"pair": "Y1–Ru", "distance_Å": 2.85, "neighbours": 1, "J_meV": -0.28}, {"pair": "Y1–Ru", "distance_Å": 4.57, "neighbours": 1, "J_meV": 0.5}, {"pair": "Y1–Y1", "distance_Å": 3.52, "neighbours": 1, "J_meV": 11.7}, {"pair": "Y1–Y1", "distance_Å": 5.18, "neighbours": 2, "J_meV": -0.46}, {"pair": "Y1–Y1", "distance_Å": 6.04, "neighbours": 2, "J_meV": 1.0}, {"pair": "Y1–Y1", "distance_Å": 6.76, "neighbours": 2, "J_meV": 0.8}]}, "ground_state": {"method": "r²SCAN", "program": "dft", "energy_above_hull_meV_per_atom": 38, "magnetic_order": "ferromagnetic", "kind_of_order_is_decided_in_this_method": false}, "notes_on_the_results": {"notes": ["No d or f shell in it has a moment of over 0.25 μB, so the model takes the atoms with the largest moments for its spins. Such moments needn't act as rigid spins, so its temperatures may be far off.", "In this calculation it is a metal. The moment on Y4 (0.12 μB) counts as induced, and not as a spin. Induced moments are by Hirshfeld's partitioning.", "All of one atom's couplings add up to: Y1 +15.3, Ru +1.42 meV. The model fades them out between 12 and 24 Å, and each sum is of the faded ones, though the chief couplings are given whole.", "Cooled in UppASD, the model ends in a spiral or canted state, 0.05 meV per spin below this order. That gain is 0.9% of the cooled state's energy. In that state the Y1–Y1 pairs at 5.18 Å that are parallel in this order have a mean cosine of −0.26, and the Y1–Y1 pairs at 6.04 Å that are parallel in this order have a mean cosine of +0.37.", "In a classical Monte Carlo (UppASD) the cooled state orders at 19 K, against 60 K in mean field. Since that state isn't the collinear order that was calculated, neither of its temperatures is given as a value. Couplings from small turns may not hold so far from the calculated order, so they suggest only that turning some spins would lower it. Moments this small change their size as they turn, which the model leaves out, so the temperatures may be wrong by a factor of two or more.", "The response is on a k-mesh of 384 points, with a smearing of 0.1 eV.", "A metal's distant couplings converge slowly. In our test on 142 metals of up to 16 atoms, by the force theorem, a k-mesh 1.5 times as fine, with the couplings faded out by 36 Å, changed the mean-field temperature by a median 1%. It changed those stiffnesses and magnon speeds that we would give as values by a median 3%, and one in ten by over 14%, and it reversed the order's stability against small turns in 9 of the metals.", "The remaining notes are on the crystal's structure and ground state.", "The magnetic order is undecided, since a rougher run with opposed spins, which are slight within the atomic spheres, ended near or below parallel spins and wasn't followed up. DFT often gives a metal weak moments that the real one lacks, so this one's may not be real."]}, "run_times": {"this_property": ["r²SCAN single point (11 atoms, 64 k-points, spin-polarised, light settings): 26 s on 4 vCPUs (AMD EPYC).", "r²SCAN single point with exchange couplings (11 atoms, 384 k-points, spin-polarised): 15 min on 16 vCPUs (Intel Xeon).", "UppASD, classical Heisenberg Monte Carlo temperature scan with the model's ground state (3 spins and 879 couplings per cell, supercells of some thousands of spins): 5.4 min on 2 vCPUs (Intel Xeon).", "Together these used 4.1 vCPU-hours."]}}